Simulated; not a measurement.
{"series": "Responses to fields and strains: Fluorite oxides with 2 Mg on cation sites and 2 anion vacancies, in a cell of 32 formula units, as a (001) film at -2% strain", "what_changes": "the host", "about": "These values are gathered from the members' own records, and the series may have further members that aren't given here. A pair of members is compared in the methods that have both. The methods disagree on it if two put it in opposite orders, each by more than any stated margin, and it's otherwise too close to tell if one is within that margin. Signs are counted likewise. A percentage is null where the mean size is within the margin. Agreement between methods doesn't show that they're right.", "quantities": [{"quantity": "the polar phase's static permittivity normal to the film", "methods_and_checks": ["DFT, for one domain at 0 K, from structures that the learned potential PET-MAD proposed. Each functional has its own relaxations. Against measurements, the static permittivity of stress-free cells in r²SCAN+rVV10 had errors of −31 to +145% (8 values) in HfO2 and its alloys and −11 to +27% (6 values) in ZrO2 and its alloys."], "members": [{"member": "Hf0.5Zr0.5O2", "r²SCAN+rVV10": 28.6, "r²SCAN": 27.9, "PBEsol": 29.1, "LDA": 33.2}, {"member": "HfO2", "r²SCAN+rVV10": 23.6, "r²SCAN": 23.1, "PBEsol": 24.5, "LDA": 24.8}, {"member": "ZrO2", "note": "No value in r²SCAN+rVV10. It distorted past our own limits for counting it as that phase, or changed its variant."}], "agreement": {"margin": 0.3, "all methods": {"on_each_member's_sign": {"agree": 2, "disagree": 0}, "on_each_pair's_order": {"agree": 1, "disagree": 0}}, "r²SCAN against r²SCAN+rVV10": {"on_each_member's_sign": {"agree": 2, "disagree": 0}, "on_each_pair's_order": {"agree": 1, "disagree": 0}, "mean_difference": -0.6, "mean_absolute_difference_as_percent_of_the_mean_size": 2.3, "mean_absolute_difference_in_changes_between_members_as_percent_of_their_mean_size": 4.0}, "PBEsol against r²SCAN+rVV10": {"on_each_member's_sign": {"agree": 2, "disagree": 0}, "on_each_pair's_order": {"agree": 1, "disagree": 0}, "mean_difference": 0.7, "mean_absolute_difference_as_percent_of_the_mean_size": 2.7, "mean_absolute_difference_in_changes_between_members_as_percent_of_their_mean_size": 8.0}, "LDA against r²SCAN+rVV10": {"on_each_member's_sign": {"agree": 2, "disagree": 0}, "on_each_pair's_order": {"agree": 1, "disagree": 0}, "mean_difference": 2.9, "mean_absolute_difference_as_percent_of_the_mean_size": 11.1, "mean_absolute_difference_in_changes_between_members_as_percent_of_their_mean_size": 68.0}}}, {"quantity": "the polar phase's e33, in C/m²", "methods_and_checks": ["DFT, for one domain at 0 K, from structures that the learned potential PET-MAD proposed. Each functional has its own relaxations. Signs are for an axis along the polarisation, as counted from the fluorite structure. This quantity wasn't checked against measurements in HfO2 or ZrO2."], "members": [{"member": "Hf0.5Zr0.5O2", "r²SCAN": 0.17, "LDA": 0.36}, {"member": "HfO2", "r²SCAN": -0.09, "PBEsol": -0.1, "LDA": -0.11}, {"member": "ZrO2", "note": "No value in r²SCAN+rVV10. It distorted past our own limits for counting it as that phase, or changed its variant."}]}, {"quantity": "the polar phase's d33 with its plane clamped, in pm/V", "methods_and_checks": ["DFT, for one domain at 0 K, from structures that the learned potential PET-MAD proposed. Each functional has its own relaxations. Signs are for an axis along the polarisation, as counted from the fluorite structure. This quantity wasn't checked against measurements in HfO2 or ZrO2."], "members": [{"member": "Hf0.5Zr0.5O2", "r²SCAN": 0.5, "PBEsol": 0.39, "LDA": 1.04}, {"member": "HfO2", "LDA": -0.05}, {"member": "ZrO2", "note": "No value in r²SCAN+rVV10. It distorted past our own limits for counting it as that phase, or changed its variant."}]}, {"quantity": "the tetragonal phase's static permittivity normal to the film, with its fourfold axis along the film's normal", "methods_and_checks": ["DFT, for one domain at 0 K, from structures that the learned potential PET-MAD proposed. Each functional has its own relaxations. Against measurements, the static permittivity of stress-free cells in r²SCAN+rVV10 had errors of −31 to +145% (8 values) in HfO2 and its alloys and −11 to +27% (6 values) in ZrO2 and its alloys."], "members": [{"member": "Hf0.5Zr0.5O2", "note": "In r²SCAN+rVV10, r²SCAN and PBEsol the tetragonal cell has distorted with the cell's own period, and only 58 to 71% of the Hf and Zr that could have eight bonds keep them. That can halve its permittivity. The other methods are in a less distorted form.", "r²SCAN+rVV10": 20.0, "r²SCAN": 20.2, "PBEsol": 21.5, "LDA": 21.4}, {"member": "HfO2", "note": "In every method the tetragonal cell has distorted with the cell's own period, and only 53% of the Hf and Zr that could have eight bonds keep them. That can halve its permittivity.", "r²SCAN+rVV10": 19.2, "r²SCAN": 19.2, "PBEsol": 20.6, "LDA": 20.8}, {"member": "ZrO2", "r²SCAN+rVV10": 20.4, "r²SCAN": 20.4, "PBEsol": 21.9}], "agreement": {"margin": 0.2, "all methods": {"on_each_member's_sign": {"agree": 3, "disagree": 0}, "on_each_pair's_order": {"agree": 2, "disagree": 0, "too_close_to_tell": 1}}, "r²SCAN against r²SCAN+rVV10": {"on_each_member's_sign": {"agree": 3, "disagree": 0}, "on_each_pair's_order": {"agree": 2, "disagree": 0, "too_close_to_tell": 1}, "mean_difference": 0.0667, "mean_absolute_difference_as_percent_of_the_mean_size": 0.3, "mean_absolute_difference_in_changes_between_members_as_percent_of_their_mean_size": 16.7}, "PBEsol against r²SCAN+rVV10": {"on_each_member's_sign": {"agree": 3, "disagree": 0}, "on_each_pair's_order": {"agree": 3, "disagree": 0}, "mean_difference": 1.47, "mean_absolute_difference_as_percent_of_the_mean_size": 7.4, "mean_absolute_difference_in_changes_between_members_as_percent_of_their_mean_size": 8.3}, "LDA against r²SCAN+rVV10": {"on_each_member's_sign": {"agree": 2, "disagree": 0}, "on_each_pair's_order": {"agree": 1, "disagree": 0}, "mean_difference": 1.5, "mean_absolute_difference_as_percent_of_the_mean_size": 7.7, "mean_absolute_difference_in_changes_between_members_as_percent_of_their_mean_size": 25.0}}}, {"quantity": "the monoclinic phase's static permittivity normal to the film, with its long axis (when stress-free) along the film's normal and its twofold axis in the film's plane", "methods_and_checks": ["DFT, for one domain at 0 K, from structures that the learned potential PET-MAD proposed. Each functional has its own relaxations. Against measurements, the static permittivity of stress-free cells in r²SCAN+rVV10 had errors of −31 to +145% (8 values) in HfO2 and its alloys and −11 to +27% (6 values) in ZrO2 and its alloys."], "members": [{"member": "Hf0.5Zr0.5O2", "r²SCAN+rVV10": 15.4, "r²SCAN": 15.5, "PBEsol": 15.8, "LDA": 15.3}, {"member": "HfO2", "r²SCAN+rVV10": 14.3, "r²SCAN": 14.5, "PBEsol": 14.9, "LDA": 14.3}, {"member": "ZrO2", "r²SCAN+rVV10": 16.1, "r²SCAN": 16.2, "PBEsol": 16.5}], "agreement": {"margin": 0.2, "all methods": {"on_each_member's_sign": {"agree": 3, "disagree": 0}, "on_each_pair's_order": {"agree": 3, "disagree": 0}}, "r²SCAN against r²SCAN+rVV10": {"on_each_member's_sign": {"agree": 3, "disagree": 0}, "on_each_pair's_order": {"agree": 3, "disagree": 0}, "mean_difference": 0.133, "mean_absolute_difference_as_percent_of_the_mean_size": 0.9, "mean_absolute_difference_in_changes_between_members_as_percent_of_their_mean_size": 5.6}, "PBEsol against r²SCAN+rVV10": {"on_each_member's_sign": {"agree": 3, "disagree": 0}, "on_each_pair's_order": {"agree": 3, "disagree": 0}, "mean_difference": 0.467, "mean_absolute_difference_as_percent_of_the_mean_size": 3.1, "mean_absolute_difference_in_changes_between_members_as_percent_of_their_mean_size": 11.1}, "LDA against r²SCAN+rVV10": {"on_each_member's_sign": {"agree": 2, "disagree": 0}, "on_each_pair's_order": {"agree": 1, "disagree": 0}, "mean_difference": -0.05, "mean_absolute_difference_as_percent_of_the_mean_size": 0.3, "mean_absolute_difference_in_changes_between_members_as_percent_of_their_mean_size": 9.1}}}]}